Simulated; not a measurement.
{"material": "amorphous Zr₀.₈Si₀.₂O₂ on InP", "family": "amorphous insulators on silicon, germanium and other cubic channels", "design": {"channel": "InP", "host": "Zr", "guest": "Si", "share": 0.2, "nitrogen": 0}, "what": "one periodic stack of amorphous Zr₀.₈Si₀.₂O₂ and InP(001), with two interfaces", "formula": "In48Zr36O102P40Si9", "method": "A stack is periodic, with two abrupt interfaces on InP(001), and has no native oxide, interlayer, hydrogen or fixed charge. Both of the channel's faces end in In. The insulator has just enough extra anions to take the electrons of the faces' cut bonds. The insulator was melted and quenched between the faces by the learned potential PET-MAD, with every mass set to 25 u, under restraints that keep the channel whole, its back bonds free of anions, the anions apart and the film unpolarised. Then r²SCAN relaxed it for up to about eight steps at one k-point, with the channel's inner planes held, and lined up the two sides by the potentials at their atoms. The insulator's edges are medians over 6 cells of the glass alone, which PET-MAD quenched and r²SCAN relaxed. They are from PBE0 with 1/ε∞ of exact exchange, in one snapshot of PET-MAD's zero-point and 300 K vibrations. The channel's edges are HSE06's at r²SCAN's lattice, with the valence edge raised as spin–orbit coupling raises r²SCAN's. The code is our DFT code, but for the channel's lattice and spin–orbit shift and the glass's ε∞, which are VASP's.", "check_against_measurements": {"summary": "This method failed its check, against internal photoemission from one group on 12 channels and photoemission from seven groups on silicon. Between channels, a change in the insulator's conduction edge over the channel's valence edge was 0.68 eV off (root mean square), where 0.5 was allowed and predicting no change gives 0.70. A change of insulator was 0.69 eV off for electrons, against 0.64, and 0.87 for holes, against 0.92. Without silica, both were about twice as far off as predicting no change. Against internal photoemission, the conduction edges of insulators other than silica lay 0.5 eV too low on silicon, on average, and 0.5 eV too high on germanium. Barriers for holes were 0.7 eV too high on average, and Al₂O₃'s and HfO₂'s on silicon 0.9 to 2.3 eV too high. Nine of the alloy channels weren't compared, SiGe among them. The channel's gap, which the barrier for electrons subtracts, is unchecked, as are the density, the permittivity and the bonds.", "properties": {}}, "caveats": ["The potential feels no long-range field, and it sets where the ions near the interface end up, and so the interface's dipole. Melting eight pairs again in r²SCAN moved their mean barriers by up to 0.7 eV, and the standard errors leave that out.", "A stack has a gap if r²SCAN gives it over 0.3 eV at its one k-point. The others are averaged in, and the mean is unsound if they are the majority.", "By our own rule, a cell is partly crystallised if its cations' strongest Bragg peak is over half a perfect crystal's. Glassy ones have 0.15 to 0.4 of it, and some lie between.", "The hybrid's gaps of these glasses can miss those of real films by about 2 eV either way. Silica's is 9.9 eV against a measured 8.9 (Afanas'ev and Stesmans, 2000)."], "this_stack": {"electron_barrier_ev": 2.46, "hole_barrier_ev": 2.31, "r2scan_gap_at_one_k_point_ev": 1.629}, "mean_of_all_stacks": {"electron_barrier_ev": 2.471, "hole_barrier_ev": 2.301, "percent_with_a_gap": 100.0}, "partly_crystallised": false, "strongest_bragg_peak_of_the_cations": 0.198, "mean_atom_of_the_channel_faces": {"bonds_to_insulator_anions": 2.5, "bonds_to_insulator_cations": 0.0, "bonds_along_the_face": 0.0, "share_with_under_four_bonds": 0.0}, "largest_force_left_ev_angstrom": 0.078, "quench_ps": 14.1, "structure_from_learned_potential": {"lattice_angstrom": [[11.81, 0.0, 0.0], [0.0, 11.81, 0.0], [0.0, 0.0, 30.894]], "sites_fractional": [["In", 0.9988, 0.0071, 0.4717], ["In", 0.2344, 0.2294, 0.4812], ["In", 0.0757, 0.5509, 0.4979], ["In", 0.2704, 0.7947, 0.4747], ["In", 0.5133, 0.0004, 0.4843], ["In", 0.7258, 0.2443, 0.4772], ["In", 0.4722, 0.4796, 0.4718], ["In", 0.775, 0.7758, 0.4763], ["P", 0.1281, 0.3876, 0.4391], ["P", 0.3777, 0.122, 0.4328], ["P", 0.1259, 0.8854, 0.4261], ["P", 0.3687, 0.6341, 0.43], ["P", 0.6269, 0.383, 0.4287], ["P", 0.8728, 0.1388, 0.4285], ["P", 0.6249, 0.8732, 0.4303], ["P", 0.8991, 0.631, 0.4362], ["In", 0.0049, 0.2619, 0.3845], ["In", 0.257, 0.0081, 0.381], ["In", 0.0008, 0.7506, 0.3818], ["In", 0.2469, 0.5005, 0.3835], ["In", 0.4984, 0.2489, 0.3829], ["In", 0.7507, 0.0025, 0.3831], ["In", 0.5025, 0.7493, 0.3821], ["In", 0.7649, 0.5135, 0.3852], ["P", 0.125, 0.125, 0.3345], ["P", 0.375, 0.375, 0.3345], ["P", 0.125, 0.625, 0.3345], ["P", 0.375, 0.875, 0.3345], ["P", 0.625, 0.125, 0.3345], ["P", 0.875, 0.375, 0.3345], ["P", 0.625, 0.625, 0.3345], ["P", 0.875, 0.875, 0.3345], ["In", 0.0, 0.0, 0.2867], ["In", 0.25, 0.25, 0.2867], ["In", 0.0, 0.5, 0.2867], ["In", 0.25, 0.75, 0.2867], ["In", 0.5, 0.0, 0.2867], ["In", 0.75, 0.25, 0.2867], ["In", 0.5, 0.5, 0.2867], ["In", 0.75, 0.75, 0.2867], ["P", 0.125, 0.375, 0.2389], ["P", 0.375, 0.125, 0.2389], ["P", 0.125, 0.875, 0.2389], ["P", 0.375, 0.625, 0.2389], ["P", 0.625, 0.375, 0.2389], ["P", 0.875, 0.125, 0.2389], ["P", 0.625, 0.875, 0.2389], ["P", 0.875, 0.625, 0.2389], ["In", 0.0, 0.25, 0.1911], ["In", 0.25, 0.0, 0.1911], ["In", 0.0, 0.75, 0.1911], ["In", 0.25, 0.5, 0.1911], ["In", 0.5, 0.25, 0.1911], ["In", 0.75, 0.0, 0.1911], ["In", 0.5, 0.75, 0.1911], ["In", 0.75, 0.5, 0.1911], ["P", 0.125, 0.125, 0.1434], ["P", 0.375, 0.375, 0.1434], ["P", 0.125, 0.625, 0.1434], ["P", 0.375, 0.875, 0.1434], ["P", 0.625, 0.125, 0.1434], ["P", 0.875, 0.375, 0.1434], ["P", 0.625, 0.625, 0.1434], ["P", 0.875, 0.875, 0.1434], ["In", 0.018, 0.9828, 0.0978], ["In", 0.2517, 0.2509, 0.0953], ["In", 0.0042, 0.4971, 0.0953], ["In", 0.2551, 0.7452, 0.0918], ["In", 0.5028, 0.9924, 0.0964], ["In", 0.7533, 0.2475, 0.0974], ["In", 0.4971, 0.5039, 0.0932], ["In", 0.7567, 0.7383, 0.0958], ["P", 0.1266, 0.3736, 0.0462], ["P", 0.3732, 0.1168, 0.051], ["P", 0.1283, 0.8653, 0.0418], ["P", 0.3748, 0.6196, 0.0387], ["P", 0.6279, 0.3726, 0.0485], ["P", 0.8893, 0.1145, 0.059], ["P", 0.6198, 0.8531, 0.0505], ["P", 0.8778, 0.6125, 0.0456], ["In", 0.0117, 0.2247, 0.0074], ["In", 0.2487, 0.005, 0.9971], ["In", 0.9911, 0.7404, 0.9947], ["In", 0.2425, 0.4897, 0.9912], ["In", 0.5228, 0.2197, 0.0092], ["In", 0.7646, 0.9792, 0.0194], ["In", 0.4919, 0.7584, 0.9903], ["In", 0.7748, 0.4614, 0.9992], ["Zr", 0.7756, 0.0303, 0.5424], ["O", 0.8441, 0.0932, 0.9388], ["O", 0.7353, 0.5047, 0.5755], ["Si", 0.0639, 0.0256, 0.7386], ["O", 0.2073, 0.2599, 0.5458], ["O", 0.9018, 0.6367, 0.7926], ["O", 0.9283, 0.0415, 0.5795], ["O", 0.5107, 0.5716, 0.5246], ["O", 0.4295, 0.7655, 0.7653], ["O", 0.0357, 0.0478, 0.7893], ["Zr", 0.1043, 0.6309, 0.9072], ["O", 0.4157, 0.8745, 0.8815], ["Zr", 0.5051, 0.9076, 0.7798], ["Zr", 0.1623, 0.5287, 0.6893], ["Zr", 0.1949, 0.8287, 0.6796], ["O", 0.0952, 0.5996, 0.9706], ["Zr", 0.8124, 0.7642, 0.8179], ["O", 0.7127, 0.4411, 0.7752], ["O", 0.5234, 0.2682, 0.8326], ["O", 0.8766, 0.52, 0.8935], ["Zr", 0.1534, 0.4547, 0.8015], ["O", 0.0031, 0.8121, 0.8204], ["O", 0.7992, 0.9187, 0.8706], ["O", 0.7418, 0.6782, 0.5328], ["O", 0.6207, 0.7216, 0.6962], ["O", 0.9386, 0.0285, 0.7157], ["O", 0.2172, 0.0778, 0.6006], ["O", 0.5024, 0.5029, 0.7812], ["O", 0.4214, 0.1397, 0.5409], ["O", 0.3641, 0.2848, 0.6795], ["O", 0.4037, 0.3394, 0.5883], ["O", 0.7289, 0.6921, 0.8769], ["O", 0.5839, 0.3955, 0.7059], ["O", 0.486, 0.9636, 0.6031], ["Zr", 0.7178, 0.2756, 0.6847], ["Si", 0.7489, 0.5656, 0.9007], ["O", 0.9619, 0.7192, 0.7106], ["O", 0.7653, 0.1089, 0.6804], ["O", 0.05, 0.2678, 0.8969], ["O", 0.219, 0.0883, 0.8451], ["O", 0.4714, 0.3851, 0.9086], ["O", 0.7973, 0.3013, 0.8592], ["O", 0.9788, 0.3869, 0.8036], ["O", 0.199, 0.6893, 0.7187], ["O", 0.3187, 0.4831, 0.8311], ["O", 0.0434, 0.8872, 0.6476], ["Zr", 0.251, 0.2622, 0.7269], ["O", 0.1883, 0.5213, 0.5552], ["O", 0.1173, 0.1224, 0.9715], ["O", 0.6795, 0.2753, 0.9363], ["Zr", 0.5613, 0.3283, 0.771], ["Si", 0.6857, 0.9904, 0.8524], ["O", 0.5851, 0.8574, 0.9366], ["Zr", 0.641, 0.323, 0.8771], ["O", 0.7256, 0.0642, 0.8117], ["O", 0.1476, 0.6892, 0.6382], ["O", 0.2601, 0.5294, 0.9235], ["Zr", 0.3412, 0.9905, 0.5715], ["Zr", 0.759, 0.0474, 0.7471], ["O", 0.6805, 0.1268, 0.9938], ["Zr", 0.3517, 0.1904, 0.8214], ["O", 0.824, 0.3142, 0.6311], ["Zr", 0.7154, 0.3321, 0.5812], ["Zr", 0.9681, 0.7304, 0.6454], ["O", 0.7236, 0.5711, 0.9519], ["O", 0.4103, 0.687, 0.8468], ["O", 0.368, 0.9147, 0.5102], ["Zr", 0.2435, 0.6876, 0.5803], ["O", 0.6049, 0.7783, 0.6092], ["Zr", 0.2282, 0.3874, 0.5875], ["Zr", 0.9482, 0.3761, 0.867], ["O", 0.7854, 0.5817, 0.7142], ["O", 0.4095, 0.2519, 0.7616], ["O", 0.3879, 0.3418, 0.502], ["O", 0.8953, 0.6666, 0.5934], ["O", 0.0139, 0.5083, 0.658], ["Si", 0.4486, 0.2753, 0.5432], ["O", 0.1637, 0.1116, 0.7225], ["Zr", 0.4604, 0.3998, 0.6526], ["Zr", 0.4612, 0.9974, 0.9274], ["O", 0.2154, 0.2855, 0.7945], ["O", 0.6291, 0.9121, 0.5388], ["O", 0.8559, 0.2939, 0.9806], ["Zr", 0.0811, 0.1497, 0.5788], ["O", 0.3092, 0.2463, 0.8902], ["O", 0.2548, 0.8586, 0.8219], ["O", 0.6221, 0.955, 0.737], ["Zr", 0.9847, 0.3324, 0.6588], ["O", 0.483, 0.6505, 0.927], ["O", 0.1261, 0.3484, 0.697], ["Zr", 0.3586, 0.6029, 0.7725], ["O", 0.3585, 0.825, 0.6715], ["Zr", 0.874, 0.4747, 0.7571], ["O", 0.8608, 0.9206, 0.5031], ["Zr", 0.8946, 0.0153, 0.6459], ["O", 0.0757, 0.3205, 0.6025], ["Zr", 0.3909, 0.5303, 0.8863], ["O", 0.086, 0.5039, 0.8633], ["O", 0.6061, 0.2999, 0.6312], ["O", 0.673, 0.2095, 0.746], ["O", 0.1931, 0.6346, 0.7998], ["Zr", 0.5867, 0.6258, 0.5734], ["O", 0.6611, 0.0919, 0.4962], ["O", 0.3334, 0.3347, 0.9739], ["Si", 0.769, 0.1938, 0.9604], ["O", 0.2918, 0.0361, 0.9307], ["Si", 0.835, 0.593, 0.556], ["O", 0.2655, 0.4687, 0.7438], ["O", 0.8202, 0.874, 0.7664], ["O", 0.9234, 0.5211, 0.5288], ["O", 0.9982, 0.1542, 0.6445], ["Si", 0.3902, 0.2876, 0.9303], ["O", 0.8742, 0.8847, 0.981], ["O", 0.4446, 0.5883, 0.7065], ["O", 0.6512, 0.4911, 0.8761], ["O", 0.5827, 0.3056, 0.5396], ["O", 0.6885, 0.6981, 0.778], ["O", 0.411, 0.9154, 0.9821], ["O", 0.1699, 0.703, 0.5172], ["Zr", 0.1116, 0.9503, 0.8311], ["O", 0.7208, 0.9855, 0.6046], ["O", 0.4057, 0.6786, 0.5952], ["O", 0.0525, 0.9985, 0.8912], ["O", 0.9904, 0.7695, 0.9236], ["O", 0.8666, 0.3446, 0.7119], ["Zr", 0.5616, 0.758, 0.8877], ["O", 0.4218, 0.0423, 0.8002], ["O", 0.0536, 0.5312, 0.749], ["O", 0.2257, 0.743, 0.8929], ["Si", 0.3185, 0.7909, 0.8595], ["O", 0.246, 0.8529, 0.584], ["O", 0.0948, 0.1047, 0.5121], ["Zr", 0.1612, 0.1422, 0.9053], ["Zr", 0.4778, 0.7066, 0.6599], ["O", 0.6029, 0.0497, 0.8866], ["Zr", 0.6168, 0.5722, 0.7376], ["O", 0.1205, 0.8947, 0.7373], ["O", 0.7965, 0.2182, 0.5423], ["Zr", 0.7821, 0.7612, 0.7171], ["O", 0.6167, 0.8743, 0.8326], ["O", 0.8308, 0.8402, 0.6617], ["O", 0.4687, 0.1778, 0.9449], ["Zr", 0.9115, 0.9342, 0.9204], ["Si", 0.6076, 0.9087, 0.5912], ["O", 0.2849, 0.4797, 0.6426], ["Zr", 0.0609, 0.7087, 0.768], ["O", 0.5477, 0.5475, 0.6297]]}, "structure_after_r2scan": {"lattice_angstrom": [[11.81, 0.0, 0.0], [0.0, 11.81, 0.0], [0.0, 0.0, 30.894]], "sites_fractional": [["In", 0.9927, 0.0031, 0.4723], ["In", 0.2275, 0.2269, 0.481], ["In", 0.0657, 0.5548, 0.4965], ["In", 0.2673, 0.7927, 0.4744], ["In", 0.5021, 0.0022, 0.4874], ["In", 0.725, 0.2425, 0.4756], ["In", 0.4647, 0.4732, 0.4713], ["In", 0.7673, 0.7764, 0.4745], ["P", 0.1236, 0.3874, 0.4389], ["P", 0.3732, 0.1206, 0.4336], ["P", 0.1231, 0.8847, 0.4263], ["P", 0.3649, 0.6321, 0.4301], ["P", 0.624, 0.3829, 0.4288], ["P", 0.871, 0.1366, 0.4279], ["P", 0.6153, 0.8751, 0.431], ["P", 0.8969, 0.6336, 0.4359], ["In", 0.0045, 0.2607, 0.3844], ["In", 0.2555, 0.0063, 0.381], ["In", 0.0008, 0.7504, 0.3812], ["In", 0.244, 0.498, 0.3835], ["In", 0.4966, 0.2466, 0.3834], ["In", 0.7467, 0.9994, 0.3835], ["In", 0.5002, 0.7474, 0.3822], ["In", 0.7633, 0.5119, 0.3851], ["P", 0.125, 0.125, 0.3345], ["P", 0.375, 0.375, 0.3345], ["P", 0.125, 0.625, 0.3345], ["P", 0.375, 0.875, 0.3345], ["P", 0.625, 0.125, 0.3345], ["P", 0.875, 0.375, 0.3345], ["P", 0.625, 0.625, 0.3345], ["P", 0.875, 0.875, 0.3345], ["In", 0.0, 0.0, 0.2867], ["In", 0.25, 0.25, 0.2867], ["In", 0.0, 0.5, 0.2867], ["In", 0.25, 0.75, 0.2867], ["In", 0.5, 0.0, 0.2867], ["In", 0.75, 0.25, 0.2867], ["In", 0.5, 0.5, 0.2867], ["In", 0.75, 0.75, 0.2867], ["P", 0.125, 0.375, 0.2389], ["P", 0.375, 0.125, 0.2389], ["P", 0.125, 0.875, 0.2389], ["P", 0.375, 0.625, 0.2389], ["P", 0.625, 0.375, 0.2389], ["P", 0.875, 0.125, 0.2389], ["P", 0.625, 0.875, 0.2389], ["P", 0.875, 0.625, 0.2389], ["In", 0.0, 0.25, 0.1911], ["In", 0.25, 0.0, 0.1911], ["In", 0.0, 0.75, 0.1911], ["In", 0.25, 0.5, 0.1911], ["In", 0.5, 0.25, 0.1911], ["In", 0.75, 0.0, 0.1911], ["In", 0.5, 0.75, 0.1911], ["In", 0.75, 0.5, 0.1911], ["P", 0.125, 0.125, 0.1434], ["P", 0.375, 0.375, 0.1434], ["P", 0.125, 0.625, 0.1434], ["P", 0.375, 0.875, 0.1434], ["P", 0.625, 0.125, 0.1434], ["P", 0.875, 0.375, 0.1434], ["P", 0.625, 0.625, 0.1434], ["P", 0.875, 0.875, 0.1434], ["In", 0.0164, 0.9842, 0.0973], ["In", 0.2504, 0.2519, 0.0948], ["In", 0.0027, 0.4983, 0.0948], ["In", 0.254, 0.7456, 0.0913], ["In", 0.5014, 0.9934, 0.0957], ["In", 0.7515, 0.2492, 0.0971], ["In", 0.4954, 0.5051, 0.0931], ["In", 0.7545, 0.7403, 0.0954], ["P", 0.1239, 0.3741, 0.0451], ["P", 0.3718, 0.1182, 0.05], ["P", 0.1256, 0.8656, 0.041], ["P", 0.3726, 0.6193, 0.0378], ["P", 0.6248, 0.3734, 0.0479], ["P", 0.8872, 0.1163, 0.0583], ["P", 0.6173, 0.8535, 0.049], ["P", 0.8749, 0.6138, 0.0449], ["In", 0.0072, 0.2264, 0.0057], ["In", 0.2466, 0.0058, 0.9966], ["In", 0.9864, 0.7429, 0.9937], ["In", 0.238, 0.4916, 0.9899], ["In", 0.5201, 0.2221, 0.0072], ["In", 0.7619, 0.9817, 0.0186], ["In", 0.4894, 0.7579, 0.9889], ["In", 0.769, 0.4648, 0.9986], ["Zr", 0.7657, 0.0313, 0.5414], ["O", 0.8377, 0.0958, 0.9373], ["O", 0.7237, 0.5053, 0.5733], ["Si", 0.0599, 0.0256, 0.7348], ["O", 0.1946, 0.263, 0.5446], ["O", 0.8941, 0.6382, 0.7901], ["O", 0.9168, 0.0454, 0.5775], ["O", 0.4996, 0.5692, 0.5232], ["O", 0.4289, 0.7554, 0.7636], ["O", 0.0351, 0.0411, 0.7862], ["Zr", 0.0954, 0.6327, 0.9058], ["O", 0.4087, 0.8743, 0.8808], ["Zr", 0.4954, 0.9042, 0.7776], ["Zr", 0.148, 0.5285, 0.6871], ["Zr", 0.1904, 0.829, 0.6716], ["O", 0.0896, 0.6026, 0.9691], ["Zr", 0.8084, 0.7659, 0.8167], ["O", 0.704, 0.44, 0.7758], ["O", 0.5175, 0.2675, 0.8316], ["O", 0.8721, 0.5216, 0.8936], ["Zr", 0.1442, 0.4547, 0.8005], ["O", 0.9994, 0.8117, 0.8171], ["O", 0.7912, 0.9196, 0.8689], ["O", 0.7297, 0.6785, 0.5303], ["O", 0.6125, 0.7178, 0.6958], ["O", 0.9324, 0.0299, 0.7135], ["O", 0.2054, 0.0803, 0.5997], ["O", 0.4927, 0.5007, 0.7806], ["O", 0.4101, 0.1376, 0.5423], ["O", 0.355, 0.2911, 0.6785], ["O", 0.3911, 0.3407, 0.5879], ["O", 0.7242, 0.6928, 0.8756], ["O", 0.5766, 0.3961, 0.7056], ["O", 0.477, 0.9692, 0.606], ["Zr", 0.7071, 0.2742, 0.6833], ["Si", 0.7441, 0.5679, 0.9004], ["O", 0.9503, 0.7179, 0.7083], ["O", 0.7557, 0.1077, 0.6796], ["O", 0.0441, 0.2684, 0.8971], ["O", 0.2125, 0.0876, 0.8439], ["O", 0.4634, 0.3857, 0.9069], ["O", 0.7907, 0.3019, 0.8597], ["O", 0.9694, 0.388, 0.8034], ["O", 0.1873, 0.6889, 0.7142], ["O", 0.3093, 0.485, 0.8296], ["O", 0.0259, 0.8886, 0.6426], ["Zr", 0.243, 0.2673, 0.7258], ["O", 0.1779, 0.5231, 0.5529], ["O", 0.1134, 0.1225, 0.9705], ["O", 0.672, 0.2783, 0.9366], ["Zr", 0.5535, 0.3263, 0.7699], ["Si", 0.6775, 0.9905, 0.8505], ["O", 0.5805, 0.8575, 0.9348], ["Zr", 0.6337, 0.3234, 0.8768], ["O", 0.7187, 0.0647, 0.81], ["O", 0.1303, 0.6859, 0.6352], ["O", 0.2525, 0.5297, 0.9219], ["Zr", 0.3306, 0.9895, 0.5744], ["Zr", 0.7509, 0.0458, 0.7454], ["O", 0.6774, 0.1288, 0.9934], ["Zr", 0.345, 0.1888, 0.8202], ["O", 0.8127, 0.3107, 0.6298], ["Zr", 0.7041, 0.3334, 0.5801], ["Zr", 0.9532, 0.7334, 0.6431], ["O", 0.7194, 0.5768, 0.9516], ["O", 0.4034, 0.6876, 0.8457], ["O", 0.3549, 0.9108, 0.5147], ["Zr", 0.2341, 0.687, 0.5799], ["O", 0.5943, 0.7811, 0.6087], ["Zr", 0.2169, 0.3899, 0.5865], ["Zr", 0.9416, 0.3759, 0.8671], ["O", 0.775, 0.5788, 0.7139], ["O", 0.4012, 0.2512, 0.7609], ["O", 0.3793, 0.3368, 0.5014], ["O", 0.8804, 0.6683, 0.5915], ["O", 0.0008, 0.5051, 0.6563], ["Si", 0.4376, 0.2737, 0.5439], ["O", 0.1564, 0.1174, 0.7204], ["Zr", 0.4522, 0.4066, 0.6528], ["Zr", 0.4553, 0.9968, 0.9264], ["O", 0.2068, 0.2872, 0.7939], ["O", 0.6128, 0.9179, 0.5394], ["O", 0.8515, 0.2965, 0.9792], ["Zr", 0.0701, 0.1528, 0.5773], ["O", 0.3026, 0.245, 0.8889], ["O", 0.2519, 0.8582, 0.8193], ["O", 0.6143, 0.9519, 0.7361], ["Zr", 0.9734, 0.33, 0.6578], ["O", 0.4765, 0.6507, 0.9252], ["O", 0.1158, 0.3478, 0.695], ["Zr", 0.3493, 0.5992, 0.7703], ["O", 0.356, 0.8205, 0.6742], ["Zr", 0.8647, 0.4729, 0.7564], ["O", 0.851, 0.92, 0.5027], ["Zr", 0.8856, 0.0139, 0.6443], ["O", 0.0648, 0.3226, 0.6015], ["Zr", 0.3831, 0.5311, 0.8848], ["O", 0.0793, 0.5039, 0.8622], ["O", 0.5955, 0.3035, 0.6309], ["O", 0.6636, 0.2084, 0.7446], ["O", 0.1851, 0.6348, 0.7966], ["Zr", 0.5752, 0.6295, 0.5708], ["O", 0.6539, 0.0924, 0.4945], ["O", 0.3264, 0.3349, 0.9723], ["Si", 0.7639, 0.1965, 0.9596], ["O", 0.2861, 0.0357, 0.9296], ["Si", 0.8224, 0.5932, 0.5541], ["O", 0.255, 0.4663, 0.7418], ["O", 0.8135, 0.8749, 0.7651], ["O", 0.9132, 0.5231, 0.5272], ["O", 0.9887, 0.154, 0.6425], ["Si", 0.3833, 0.2875, 0.9288], ["O", 0.872, 0.888, 0.9799], ["O", 0.4379, 0.5788, 0.7032], ["O", 0.647, 0.4915, 0.8765], ["O", 0.5715, 0.3029, 0.54], ["O", 0.6826, 0.6989, 0.7777], ["O", 0.4064, 0.9138, 0.9808], ["O", 0.1638, 0.7125, 0.5191], ["Zr", 0.1078, 0.9488, 0.8301], ["O", 0.7123, 0.9866, 0.604], ["O", 0.397, 0.6814, 0.5928], ["O", 0.0449, 0.999, 0.8896], ["O", 0.9828, 0.771, 0.9215], ["O", 0.8555, 0.3441, 0.711], ["Zr", 0.5557, 0.7578, 0.8861], ["O", 0.4156, 0.0409, 0.7988], ["O", 0.0435, 0.5302, 0.7472], ["O", 0.2165, 0.7457, 0.8906], ["Si", 0.3126, 0.7914, 0.8581], ["O", 0.2397, 0.853, 0.5984], ["O", 0.0902, 0.1017, 0.5116], ["Zr", 0.1549, 0.1409, 0.9046], ["Zr", 0.4718, 0.7049, 0.6591], ["O", 0.5957, 0.0502, 0.8851], ["Zr", 0.6081, 0.572, 0.7382], ["O", 0.1168, 0.8974, 0.7287], ["O", 0.7876, 0.2205, 0.5413], ["Zr", 0.7733, 0.7584, 0.717], ["O", 0.6073, 0.8756, 0.8308], ["O", 0.8163, 0.8403, 0.6616], ["O", 0.4629, 0.1783, 0.9433], ["Zr", 0.9043, 0.9356, 0.9189], ["Si", 0.5964, 0.9125, 0.5922], ["O", 0.2733, 0.4866, 0.6403], ["Zr", 0.0543, 0.7081, 0.764], ["O", 0.5398, 0.5488, 0.6266]]}, "definitions": "The barrier for holes is the channel's valence edge less the insulator's, and that for electrons is the insulator's conduction edge less the channel's. By our own rule, the glass's valence edge passes over one filled level for every 20 anions, which in oxides usually puts it 0.2 to 0.7 eV under the highest, and with nitrogen can put it further. Its conduction edge passes over up to as many empty levels that are spread over fewer than ten atoms.", "run_times": ["r²SCAN and HSE06 on the channel's crystal in our DFT code (8 atoms): 28 s on 16 vCPUs (AMD EPYC).", "melt, quench and vibrations of the glass with PET-MAD, 6 runs (105 atoms): 1,976 to 2,163 s each on 4 vCPUs (AMD EPYC).", "r²SCAN relaxation of the glass in our DFT code, 6 runs (105 atoms): 172 to 545 s each on 16 vCPUs (AMD EPYC, Intel Xeon).", "levels of the glass in our DFT code, once with HSE06 and twice with dielectric-dependent PBE0, 6 runs (105 atoms): 219 to 463 s each on 16 vCPUs (AMD EPYC, Intel Xeon).", "melt and quench of the insulator on the channel with PET-MAD, 10 runs (235 atoms): 772 to 1,192 s each on 16 vCPUs (AMD EPYC, Intel Xeon).", "r²SCAN relaxation of the stack in our DFT code, 10 runs (235 atoms): 245 to 734 s each on 16 vCPUs (AMD EPYC, Intel Xeon)."]}